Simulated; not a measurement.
{"formula": "La2Hf2O5Se2", "space_group": "I4/mmm", "property": "dielectric response", "method": {"name": "r²SCAN perturbation theory, at 0 K", "program": "dft", "known_error": "In our tests against measurements, in r²SCAN, electronic permittivities over 5, in transition metals' compounds, were typically 16% too high (12 crystals), and static ones under 20 in those compounds were 13% off (10, mostly measured at room temperature)."}, "notes": ["The indices and the reflectance, at normal incidence, hold well below the gap and above the vibrations, and the polarisability is by Clausius and Mossotti's relation. A single permittivity is a mean over directions, and the single index and the reflectance follow from the mean electronic permittivity. The principal indices are listed lowest first, and the birefringence is their spread.", "Tensors have x along a and y in the plane of a and b, and a Born tensor is that of the atom at its site's listed position, with a row for each direction of the field. An element's sites are numbered in the structure's order.", "The listed frequencies are harmonic, at Γ and transverse, with each degenerate set given once. Stability away from Γ wasn't calculated.", "The values leave out spin–orbit coupling.", "The remaining notes are on the crystal's structure and ground state.", "The gap in r²SCAN is typically 20 to 30% too narrow, by our tests.", "With spin–orbit coupling a gap in r²SCAN is usually too narrow, so it needn't be nearer the real one than the gap without."], "caution": "Some of these results are doubtful; see the notes after them.", "values": {"static_permittivity": 15.5, "electronic_permittivity": 5.22, "ionic_permittivity": 10.3, "refractive_index": 2.28, "principal_refractive_indices": [2.207, 2.323, 2.323], "birefringence": 0.117, "reflectance_below_the_gap": 0.153, "electronic_polarisability_Å3_per_formula_unit": 28.5, "static_permittivity_tensor": [[16.6, 0, 0], [0, 16.6, 0], [0, 0, 13.2]], "electronic_permittivity_tensor": [[5.4, 0, 0], [0, 5.4, 0], [0, 0, 4.87]], "born_charges_e": [{"site": "La", "mean": 3.83, "tensor": [[4.27, 0, 0], [0, 4.27, 0], [0, 0, 2.96]]}, {"site": "Hf", "mean": 5.61, "tensor": [[5.11, 0, 0], [0, 5.11, 0], [0, 0, 6.61]]}, {"site": "O1", "mean": -3.06, "tensor": [[-0.89, 0, 0], [0, -0.89, 0], [0, 0, -7.39]]}, {"site": "O2", "mean": -2.79, "tensor": [[-2.06, 0, 0], [0, -4.29, 0], [0, 0, -2.03]]}, {"site": "Se", "mean": -2.32, "tensor": [[-2.58, 0, 0], [0, -2.58, 0], [0, 0, -1.81]]}], "infrared_active_frequencies_cm-1": [101, 116, 165, 167, 199, 261, 391, 502, 863], "permittivity_that_each_adds": [0.08, 0.74, 2.23, 0.89, 0.0, 4.29, 0.8, 0.89, 0.34], "other_optical_frequencies_cm-1": [45, 103, 111, 172, 174, 220, 259, 293, 298, 477, 503], "highest_polar_longitudinal_frequency_cm-1": 961}, "structure": {"cell": {"a": 4.061, "c": 24.788}, "sites": [["La", "4e", 0, 0, 0.3361], ["Hf", "4e", 0, 0, 0.0779], ["O", "2a", 0, 0, 0], ["O", "8g", 0, 0.5, 0.0983], ["Se", "4e", 0, 0, 0.2037]], "relaxed_in": "r²SCAN", "starting_structure": "a calculated one from the Open Quantum Materials Database"}, "ground_state": {"method": "r²SCAN", "program": "dft", "energy_above_hull_meV_per_atom": 15, "magnetic_order": "none"}, "notes_on_the_results": {"notes": ["The k-mesh may be coarse for the vibrations. It wasn't refined further, since a small error in their forces would change the static permittivity by under 4%.", "Of the 10.3 that the ions add to the mean permittivity, 4.29 comes from the vibration at 261 cm⁻¹ (kinetic energy 90% O), 2.23 from that at 165 cm⁻¹ (54% Se and 45% La) and 0.89 from that at 167 cm⁻¹ (60% La and 33% Se). The lowest vibration that adds 0.1 or more is at 116 cm⁻¹ (47% Se and 45% Hf), and adds 0.74. The polar vibrations' mean frequency, weighted by what each adds and taken over inverse squares, is 206 cm⁻¹.", "The lowest optical vibration's kinetic energy is 44% Hf, 35% La and 13% Se, and the highest one's 97% O.", "The structure's symmetry forbids piezoelectricity."]}, "run_times": {"this_property": ["r²SCAN DFPT Γ-point phonons, permittivity and Born charges with their ground state (11 atoms, 100 k-points, further k-points of its own for the field's response): 48 s on 16 vCPUs (Intel Xeon)."]}}